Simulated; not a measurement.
{"material": "Pt₃Sn on O-terminated diamond(001)", "family": "contacts to diamond", "design": {"semiconductor": "diamond", "face": "(001)", "contact": "Pt3Sn", "termination": "O"}, "name": "Pt₃Sn on O-terminated diamond(001)", "semiconductor": "diamond", "semiconductor_face": "(001)", "contact": "Pt3Sn", "contact_structure": "relaxed from COD 1523555", "contact_space_group": "Pm-3m", "spin": "none, so any magnetic order is left out", "terminating_element": "O", "segregated_element": null, "method": "Periodic cells of alternating semiconductor and contact, each with two interfaces and its own orientation of the contact, which takes the strain. The learned potential PET-MAD chose each cell's endings and arrangement. Our DFT code then relaxed all but the semiconductor's middle in r²SCAN (PAW, 480 eV). A barrier joins r²SCAN's Fermi level to the bulk's HSE06 band edges through the electrostatic potential in that middle, with spin–orbit coupling in the valence edge. It and the interface energy are means of the cell's two interfaces. The interface energy is against the bulk semiconductor and the strained contact, whose strain energy is the learned potential's, at the chemical potentials given, which are in the middle of any range that is left free, and against the pure element for any added atoms. That with no reservoir has each cell at the potentials that favour it least, of those that the two crystals allow. A relaxation has settled once its forces are under 0.12 eV/Å and the next step promises under 0.03 eV, or once they are under 0.35 eV/Å and two steps have gained under 0.03 eV.", "check_against_measurements": {"summary": "This method failed its comparison with measurements on such contacts. Against published hole barriers of 38 contacts on bare or terminated diamond, it was 0.62 eV off (root mean square), and 0.31 eV too high on average. The difference between two contacts or terminations was 0.66 eV off, which ties with the 0.67 eV of predicting none. Compounds and interface energies are unchecked. That comparison came before terminated faces were made to keep their order, and a rerun of most of those cases was no better. The calculated gap is 5.30 eV, against a measured 5.47 (as quoted by Baumann and Nemanich, Journal of Applied Physics 83, 2072, 1998). So these values are this method's, and aren't known to be a real contact's.", "properties": {}}, "notes": ["with one cell, the barrier is that of the arrangement found, and another search could give a different one", "the interface energy includes the added atoms' binding, against their own gas or crystal, so it can be negative", "every interface is clean and at 0 K; the search lets the outer 3 to 4 Å of each crystal mix, which for a reactive metal can take up most or all of the contact, as that may be only 11 Å thick", "the search is short and can miss the lowest arrangement, and the barriers have no image lowering or band bending", "the k-mesh is shifted to leave out the zone's centre, so states at a band's very edge aren't sampled; a negative barrier means that the Fermi level lies in the band, and its size is rough", "VASP supplied the band edges' small steps from the k-mesh to the true extrema, and the spin–orbit shift", "each face has one terminating atom for each of its outer atoms, and the search favoured arrangements that keep that layer on it under the contact"], "electron_barrier_eV": 1.58, "hole_barrier_eV": 3.71, "hse06_band_gap_eV": 5.3, "interface_energy_J_per_m2": -0.27, "interface_energy_with_no_reservoir_J_per_m2": 0.23, "values_are": "means over the cells", "cells_without_a_result": 0, "barrier_standard_error_eV": 0.52, "barrier_standard_error_is": "from the 0.52 eV by which such a contact's cells usually scatter", "chemical_potentials_against_the_elements_eV": {"C": 0.0, "Pt": -0.28, "Sn": -0.85}, "cells": [{"contact_face": "(100)", "contact_strains_percent": [-1.1, -1.1], "area_angstrom2": 31.7, "formula": "C105O10Pt17Sn8", "electron_barrier_eV": 1.58, "hole_barrier_eV": 3.71, "interface_energy_J_per_m2": -0.27, "k_mesh": [6, 6, 1], "largest_force_eV_per_angstrom": 0.254, "relaxation_settled": true, "thickest_mixed_layer_angstrom": 0.0, "contact_atoms": 25, "contact_atoms_over_3.6_angstrom_from_the_semiconductors": 25, "structure_from_the_learned_potential": {"lattice_angstrom": [[2.518, 5.035, 0.0], [-5.035, 2.518, 0.0], [0.071, 1.236, 37.561]], "species": ["Pt", "Pt", "Pt", "Pt", "Pt", "Sn", "Sn", "O", "O", "O", "O", "O", "C", "C", "C", "C", "C", "C", "C", "C", "C", "C", "C", "C", "C", "C", "C", "C", "C", "C", "C", "C", "C", "C", "C", "C", "C", "C", "C", "C", "C", "C", "C", "C", "C", "C", "C", "C", "C", "C", "C", "C", "C", "C", "C", "C", "C", "C", "C", "C", "C", "C", "C", "C", "C", "C", "C", "C", "C", "C", "C", "C", "C", "C", "C", "C", "C", "C", "C", "C", "C", "C", "C", "C", "C", "C", "C", "C", "C", "C", "C", "C", "C", "C", "C", "C", "C", "C", "C", "C", "C", "C", "C", "C", "C", "C", "C", "C", "C", "C", "C", "C", "C", "C", "C", "C", "C", "O", "O", "O", "O", "O", "Sn", "Sn", "Pt", "Pt", "Pt", "Pt", "Pt", "Sn", "Pt", "Sn", "Pt", "Pt", "Pt", "Pt", "Pt", "Sn", "Pt", "Sn"], "cartesian_positions_angstrom": [[-0.648, 0.638, -15.617], [-3.199, 1.913, -15.606], [-1.956, 4.393, -15.596], [0.596, 3.119, -15.602], [-0.034, 5.04, -13.711], [-2.557, 6.295, -13.666], [-1.295, 2.513, -13.662], [-2.511, 5.036, -10.585], [0.006, 5.042, -10.581], [-2.518, 2.526, -10.583], [0.009, 0.002, -10.578], [0.015, 2.52, -10.58], [-2.511, 1.264, -9.766], [-2.507, 6.294, -9.762], [0.011, 3.782, -9.763], [0.01, 1.259, -9.761], [-2.513, 3.78, -9.757], [-1.248, 6.301, -8.895], [1.267, 3.777, -8.892], [-1.249, 3.783, -8.893], [-1.253, 1.262, -8.897], [-3.771, 3.774, -8.892], [1.265, 5.038, -8.011], [-3.769, 2.519, -8.004], [-1.25, 5.038, -8.004], [-1.254, 2.519, -8.006], [1.265, 2.517, -8.007], [-2.51, 5.035, -7.124], [0.006, 5.035, -7.119], [0.007, -0.003, -7.123], [0.008, 2.516, -7.122], [-2.511, 2.516, -7.114], [0.006, 3.776, -6.226], [-2.508, 6.294, -6.228], [-2.512, 3.778, -6.228], [-2.513, 1.258, -6.224], [0.009, 1.255, -6.227], [1.267, 3.779, -5.338], [-1.252, 3.774, -5.337], [-1.253, 6.293, -5.334], [-3.77, 3.777, -5.332], [-1.251, 1.258, -5.334], [-3.781, 2.517, -4.451], [-1.257, 2.517, -4.45], [1.263, 5.035, -4.452], [1.257, 2.52, -4.449], [-1.258, 5.032, -4.448], [0.0, 5.036, -3.561], [-2.518, 2.518, -3.561], [-2.518, 5.036, -3.561], [0.0, 0.0, -3.561], [0.0, 2.518, -3.561], [0.0, 6.294, -2.67], [-2.518, 3.777, -2.67], [-2.518, 6.294, -2.67], [0.0, 1.259, -2.67], [0.0, 3.777, -2.67], [1.259, 3.777, -1.78], [-1.259, 1.259, -1.78], [-1.259, 3.777, -1.78], [-1.259, 6.294, -1.78], [-3.777, 3.777, -1.78], [1.259, 5.036, -0.89], [-1.259, 2.518, -0.89], [-1.259, 5.036, -0.89], [-3.777, 2.518, -0.89], [1.259, 2.518, -0.89], [-2.518, 5.036, 0.0], [0.0, 0.0, 0.0], [0.0, 2.518, 0.0], [0.0, 5.036, 0.0], [-2.518, 2.518, 0.0], [-2.518, 6.294, 0.89], [0.0, 1.259, 0.89], [0.0, 3.777, 0.89], [-2.518, 1.259, 0.89], [-2.518, 3.777, 0.89], [-1.259, 3.777, 1.78], [-1.259, 6.294, 1.78], [-3.777, 3.777, 1.78], [1.259, 3.777, 1.78], [-1.259, 1.259, 1.78], [-1.259, 5.036, 2.67], [-3.777, 2.518, 2.67], [1.259, 2.518, 2.67], [1.259, 5.036, 2.67], [-1.259, 2.518, 2.67], [0.0, 2.518, 3.561], [0.0, 5.036, 3.561], [-2.518, 2.518, 3.561], [-2.518, 5.036, 3.561], [0.0, 0.0, 3.561], [-2.518, 3.777, 4.449], [-0.002, 1.256, 4.45], [-2.515, 1.252, 4.447], [-2.516, 6.301, 4.445], [0.004, 3.78, 4.448], [-1.257, 1.257, 5.332], [1.262, 3.773, 5.33], [-3.775, 3.778, 5.334], [-1.261, 3.78, 5.334], [-1.255, 6.293, 5.332], [-1.26, 5.04, 6.221], [-3.78, 5.032, 6.218], [1.262, 5.033, 6.223], [-3.775, 2.518, 6.222], [-1.258, 2.518, 6.218], [-2.515, 2.521, 7.111], [0.001, 5.04, 7.108], [-2.516, 7.554, 7.11], [-2.523, 5.033, 7.107], [0.002, 2.511, 7.108], [-2.523, 3.776, 7.978], [0.001, 1.258, 7.973], [0.003, 6.301, 7.973], [0.003, 3.774, 7.97], [-2.519, 6.295, 7.975], [1.257, 3.779, 8.798], [-3.774, 3.779, 8.791], [-1.252, 1.262, 8.793], [-1.257, 3.783, 8.79], [-1.255, 6.299, 8.791], [2.551, 5.02, 11.872], [-1.227, 3.759, 11.892], [0.664, 4.387, 13.713], [-0.597, 1.866, 13.714], [-1.857, 5.649, 13.715], [-3.118, 3.127, 13.714], [1.29, 2.496, 15.788], [2.551, 5.015, 15.82], [0.034, 6.273, 15.79], [-1.226, 3.756, 15.818], [-0.596, 1.867, 17.839], [-3.117, 3.127, 17.837], [-1.86, 5.641, 17.833], [0.662, 4.38, 17.836], [1.298, 2.498, 19.904], [2.55, 5.013, 19.874], [0.027, 6.268, 19.866], [-1.226, 3.753, 19.872]]}, "structure_relaxed_in_r2scan": {"lattice_angstrom": [[2.518, 5.035, 0.0], [-5.035, 2.518, 0.0], [0.007, 1.232, 38.281]], "species": ["Pt", "Pt", "Pt", "Pt", "Pt", "Sn", "Sn", "O", "O", "O", "O", "O", "C", "C", "C", "C", "C", "C", "C", "C", "C", "C", "C", "C", "C", "C", "C", "C", "C", "C", "C", "C", "C", "C", "C", "C", "C", "C", "C", "C", "C", "C", "C", "C", "C", "C", "C", "C", "C", "C", "C", "C", "C", "C", "C", "C", "C", "C", "C", "C", "C", "C", "C", "C", "C", "C", "C", "C", "C", "C", "C", "C", "C", "C", "C", "C", "C", "C", "C", "C", "C", "C", "C", "C", "C", "C", "C", "C", "C", "C", "C", "C", "C", "C", "C", "C", "C", "C", "C", "C", "C", "C", "C", "C", "C", "C", "C", "C", "C", "C", "C", "C", "C", "C", "C", "C", "C", "O", "O", "O", "O", "O", "Sn", "Sn", "Pt", "Pt", "Pt", "Pt", "Pt", "Sn", "Pt", "Sn", "Pt", "Pt", "Pt", "Pt", "Pt", "Sn", "Pt", "Sn"], "cartesian_positions_angstrom": [[-0.638, 0.626, -16.231], [-3.169, 1.89, -16.187], [-1.914, 4.4, -16.116], [0.615, 3.136, -16.161], [0.013, 5.049, -14.228], [-2.525, 6.311, -14.264], [-1.263, 2.506, -14.27], [-2.518, 5.036, -10.581], [-0.002, 5.034, -10.577], [-2.523, 2.524, -10.582], [-0.001, -0.003, -10.581], [0.003, 2.516, -10.582], [-2.518, 1.258, -9.773], [-2.519, 6.293, -9.773], [-0.003, 3.777, -9.772], [0.0, 1.257, -9.774], [-2.52, 3.78, -9.768], [-1.258, 6.292, -8.904], [1.256, 3.778, -8.901], [-1.261, 3.778, -8.901], [-1.258, 1.257, -8.903], [-3.778, 3.774, -8.901], [1.258, 5.036, -8.008], [-3.777, 2.516, -8.009], [-1.262, 5.037, -8.009], [-1.261, 2.516, -8.011], [1.252, 2.516, -8.011], [-2.524, 5.036, -7.12], [-0.002, 5.036, -7.117], [-0.001, -0.003, -7.118], [-0.005, 2.517, -7.121], [-2.518, 2.518, -7.117], [-0.002, 3.773, -6.231], [-2.52, 6.294, -6.228], [-2.519, 3.779, -6.23], [-2.518, 1.26, -6.228], [-0.0, 1.257, -6.229], [1.255, 3.775, -5.341], [-1.261, 3.777, -5.341], [-1.26, 6.295, -5.342], [-3.775, 3.776, -5.34], [-1.261, 1.26, -5.339], [-3.774, 2.517, -4.45], [-1.26, 2.518, -4.451], [1.258, 5.034, -4.451], [1.26, 2.517, -4.45], [-1.259, 5.036, -4.452], [0.0, 5.036, -3.561], [-2.518, 2.518, -3.561], [-2.518, 5.036, -3.561], [0.0, 0.0, -3.561], [0.0, 2.518, -3.561], [0.0, 6.294, -2.67], [-2.518, 3.777, -2.67], [-2.518, 6.294, -2.67], [0.0, 1.259, -2.67], [0.0, 3.777, -2.67], [1.259, 3.777, -1.78], [-1.259, 1.259, -1.78], [-1.259, 3.777, -1.78], [-1.259, 6.294, -1.78], [-3.777, 3.777, -1.78], [1.259, 5.036, -0.89], [-1.259, 2.518, -0.89], [-1.259, 5.036, -0.89], [-3.777, 2.518, -0.89], [1.259, 2.518, -0.89], [-2.518, 5.036, 0.0], [0.0, 0.0, 0.0], [0.0, 2.518, 0.0], [0.0, 5.036, 0.0], [-2.518, 2.518, 0.0], [-2.518, 6.294, 0.89], [0.0, 1.259, 0.89], [0.0, 3.777, 0.89], [-2.518, 1.259, 0.89], [-2.518, 3.777, 0.89], [-1.259, 3.777, 1.78], [-1.259, 6.294, 1.78], [-3.777, 3.777, 1.78], [1.259, 3.777, 1.78], [-1.259, 1.259, 1.78], [-1.259, 5.036, 2.67], [-3.777, 2.518, 2.67], [1.259, 2.518, 2.67], [1.259, 5.036, 2.67], [-1.259, 2.518, 2.67], [0.0, 2.518, 3.561], [0.0, 5.036, 3.561], [-2.518, 2.518, 3.561], [-2.518, 5.036, 3.561], [0.0, 0.0, 3.561], [-2.515, 3.775, 4.451], [-0.0, 1.259, 4.45], [-2.518, 1.261, 4.449], [-2.52, 6.293, 4.449], [0.0, 3.776, 4.452], [-1.259, 1.26, 5.339], [1.258, 3.777, 5.34], [-3.774, 3.777, 5.34], [-1.257, 3.774, 5.343], [-1.262, 6.295, 5.34], [-1.26, 5.036, 6.231], [-3.775, 5.037, 6.231], [1.259, 5.037, 6.233], [-3.777, 2.518, 6.23], [-1.261, 2.514, 6.233], [-2.521, 2.518, 7.124], [-0.003, 5.032, 7.124], [-2.514, 7.552, 7.124], [-2.518, 5.035, 7.122], [-0.0, 2.52, 7.122], [-2.52, 3.778, 7.991], [-0.004, 1.258, 7.994], [-0.004, 6.292, 7.992], [-0.007, 3.776, 7.989], [-2.522, 6.293, 7.993], [1.25, 3.773, 8.796], [-3.779, 3.774, 8.801], [-1.264, 1.26, 8.797], [-1.261, 3.781, 8.795], [-1.261, 6.296, 8.799], [2.525, 5.007, 12.092], [-1.254, 3.78, 12.225], [0.662, 4.407, 13.954], [-0.618, 1.844, 13.91], [-1.886, 5.682, 13.981], [-3.167, 3.119, 13.937], [1.22, 2.476, 15.974], [2.524, 5.017, 16.049], [0.055, 6.311, 16.014], [-1.252, 3.77, 15.979], [-0.605, 1.879, 18.09], [-3.141, 3.148, 18.041], [-1.897, 5.632, 17.96], [0.637, 4.365, 18.01], [1.311, 2.525, 20.152], [2.514, 5.017, 20.025], [-0.062, 6.231, 20.024], [-1.262, 3.742, 20.04]]}}], "notes_on_the_results": {"notes": ["the search could add or remove atoms at the chemical potentials given, as if from a reservoir, and the interface energy includes what that gained; had the two crystals been their only source, with pure elements left over, the same cells would give 0.23 J/m², or less if those elements reacted in turn"]}, "run_times": ["structure search with the learned potential PET-MAD (140 atoms): 1,588 s on 16 vCPUs (AMD EPYC).", "r²SCAN relaxation in our DFT code (140 atoms): 254 s on 16 vCPUs (AMD EPYC).", "r²SCAN single point in our DFT code (140 atoms): 525 s on 16 vCPUs (AMD EPYC)."]}